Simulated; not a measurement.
{"series": "Loss of X from Ga(OiPr)X2 as a radical, in the gas", "what_changes": "the ligand X", "about": "These values are gathered from the members' own records, and the series may have further members that aren't given here. A pair of members is compared in the methods that have both. The methods disagree on it if two put it in opposite orders, each by more than any stated margin, and it's otherwise too close to tell if one is within that margin. Signs are counted likewise. A percentage is null where the mean size is within the margin. Agreement between methods doesn't show that they're right.", "quantities": [{"quantity": "the reaction's enthalpy at 298 K, in kJ/mol", "methods_and_checks": ["Single points, in Gaussian bases, on PBE0-D3(BJ) structures, with shared vibrational and spin–orbit terms. CCSD(T) is in a triple-zeta basis, with MP2's correction to quadruple zeta. A member may never have been made. The check that follows covers only the members that are marked as within it. On 36 measured main-group bond enthalpies (nearly all to H, halogens or alkyls, and none of them to Ga or In), ωB97M-V is off by a mean of 10 kJ/mol (3.1%), and passes the marks that were set beforehand."], "members": [{"member": "GaH2(OiPr) (X = H)", "ωB97M-V": 332.6, "PBE0-D3(BJ)": 317.9, "r²SCAN-D4": 320.0, "ωB97M(2)": 335.5, "CCSD(T)": 339.1}, {"member": "GaMe2(OiPr) (X = Me)", "ωB97M-V": 315.1, "PBE0-D3(BJ)": 303.6, "r²SCAN-D4": 287.3, "ωB97M(2)": 319.4, "CCSD(T)": 318.3}, {"member": "GaCl2(OiPr) (X = Cl)", "ωB97M-V": 409.5, "PBE0-D3(BJ)": 402.6, "r²SCAN-D4": 402.3, "ωB97M(2)": 413.0, "CCSD(T)": 412.9}, {"member": "Ga(NMe2)2(OiPr) (X = NMe2, dimethylamido)", "ωB97M-V": 300.5, "PBE0-D3(BJ)": 284.8, "r²SCAN-D4": 268.5, "ωB97M(2)": 307.7, "CCSD(T)": 312.5}], "agreement": {"margin": 4.0, "all methods": {"on_each_member's_sign": {"agree": 4, "disagree": 0}, "on_each_pair's_order": {"agree": 6, "disagree": 0}}, "PBE0-D3(BJ) against ωB97M-V": {"on_each_member's_sign": {"agree": 4, "disagree": 0}, "on_each_pair's_order": {"agree": 6, "disagree": 0}, "mean_difference": -12.2, "mean_absolute_difference_as_percent_of_the_mean_size": 3.6, "mean_absolute_difference_in_changes_between_members_as_percent_of_their_mean_size": 8.6}, "r²SCAN-D4 against ωB97M-V": {"on_each_member's_sign": {"agree": 4, "disagree": 0}, "on_each_pair's_order": {"agree": 6, "disagree": 0}, "mean_difference": -19.9, "mean_absolute_difference_as_percent_of_the_mean_size": 5.9, "mean_absolute_difference_in_changes_between_members_as_percent_of_their_mean_size": 26.0}, "ωB97M(2) against ωB97M-V": {"on_each_member's_sign": {"agree": 4, "disagree": 0}, "on_each_pair's_order": {"agree": 6, "disagree": 0}, "mean_difference": 4.47, "mean_absolute_difference_as_percent_of_the_mean_size": 1.3, "mean_absolute_difference_in_changes_between_members_as_percent_of_their_mean_size": 4.0}, "CCSD(T) against ωB97M-V": {"on_each_member's_sign": {"agree": 4, "disagree": 0}, "on_each_pair's_order": {"agree": 6, "disagree": 0}, "mean_difference": 6.27, "mean_absolute_difference_as_percent_of_the_mean_size": 1.8, "mean_absolute_difference_in_changes_between_members_as_percent_of_their_mean_size": 8.6}}}, {"quantity": "the length of the bond that breaks, in Å", "methods_and_checks": ["Relaxed in PBE0-D3(BJ), in the DFT code. On 33 measured gas-phase bond lengths, PBE0-D3(BJ) is off by a mean of 0.009 Å (0.5%), and passes the marks that were set beforehand."], "members": [{"member": "GaH2(OiPr) (X = H)", "PBE0-D3(BJ)": 1.55}, {"member": "GaMe2(OiPr) (X = Me)", "PBE0-D3(BJ)": 1.953}, {"member": "GaCl2(OiPr) (X = Cl)", "PBE0-D3(BJ)": 2.118}, {"member": "Ga(NMe2)2(OiPr) (X = NMe2, dimethylamido)", "PBE0-D3(BJ)": 1.81}]}]}